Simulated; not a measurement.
{"formula": "Cu2SnO3", "space_group": "Imm2", "property": "shifts of the vibrations at Γ with pressure", "method": {"name": "harmonic modes at Γ, from force constants by perturbation theory in r²SCAN, in cells with 2% less and more volume, with the shape and atoms relaxed", "program": "The DFT code, with our own scripts for the modes and their slopes", "known_error": "In our only test on a metal, Sb, the slope was nearly twice the measured one, while in 14 insulators without moments, half of 62 measured slopes, all under 10 cm⁻¹ per GPa, were met within 0.4."}, "notes": ["A Grüneisen parameter is −d ln ν/d ln V, and a slope is that times the frequency over the bulk modulus, both at zero pressure and 0 K.", "A line whose frequency is imaginary or zero is given no shift.", "In our tests, two codes' Grüneisen parameters differed by up to 0.15 for lines above 170 cm⁻¹, and mostly by up to 0.4 for those from 90 to 150, and none under 90 was compared. For a line near 90 cm⁻¹ that pressure softens fast, they were −5.9 and −4.4.", "A negative frequency is an imaginary one.", "The k-points can move a metal's low modes far: in our tests a denser mesh raised one by half in one metal, and made a large imaginary one real in another.", "Wavevectors q are in the reciprocal axes of the conventional cell. After ≡ comes the shortest equivalent one.", "The values leave out spin–orbit coupling.", "The remaining notes are on the crystal's structure and ground state.", "r²SCAN puts Cu's and Ag's filled d levels too high, so such a compound's gap is typically 0.8 to 1.5 eV too narrow, and can close."], "caution": "Some of these results are doubtful; see the notes after them.", "values": {"highest_mode_slope_cm-1_per_GPa": null, "highest_mode_gruneisen_parameter": null, "least_gruneisen_parameter_of_modes_from_50_cm-1": null, "modes": [{"frequency_cm-1": -60, "symmetry": "A2", "allowed_in": "Raman", "gruneisen_parameter": null, "slope_cm-1_per_GPa": null, "kinetic_energy_and_motion": "Cu 91%"}, {"frequency_cm-1": 52, "symmetry": "B2", "allowed_in": "Raman and infrared", "gruneisen_parameter": null, "slope_cm-1_per_GPa": null, "kinetic_energy_and_motion": "Cu 82%"}, {"frequency_cm-1": 55, "symmetry": "B1", "allowed_in": "Raman and infrared", "gruneisen_parameter": null, "slope_cm-1_per_GPa": null, "kinetic_energy_and_motion": "Cu 54%, Sn 41%"}, {"frequency_cm-1": 96, "symmetry": "A1", "allowed_in": "Raman and infrared", "gruneisen_parameter": null, "slope_cm-1_per_GPa": null, "kinetic_energy_and_motion": "Cu 68%, Sn 25%"}, {"frequency_cm-1": 119, "symmetry": "A1", "allowed_in": "Raman and infrared", "gruneisen_parameter": null, "slope_cm-1_per_GPa": null, "kinetic_energy_and_motion": "Cu 76%, Sn 17%"}, {"frequency_cm-1": 124, "symmetry": "B2", "allowed_in": "Raman and infrared", "gruneisen_parameter": null, "slope_cm-1_per_GPa": null, "kinetic_energy_and_motion": "O 83%, Cu 16%"}, {"frequency_cm-1": 196, "symmetry": "B2", "allowed_in": "Raman and infrared", "gruneisen_parameter": null, "slope_cm-1_per_GPa": null, "kinetic_energy_and_motion": "Cu 45%, Sn 36%, O 19%"}, {"frequency_cm-1": 203, "symmetry": "B1", "allowed_in": "Raman and infrared", "gruneisen_parameter": null, "slope_cm-1_per_GPa": null, "kinetic_energy_and_motion": "O 88%; stretches Cu–O"}, {"frequency_cm-1": 330, "symmetry": "A2", "allowed_in": "Raman", "gruneisen_parameter": null, "slope_cm-1_per_GPa": null, "kinetic_energy_and_motion": "O 91%; stretches Cu–O"}, {"frequency_cm-1": 358, "symmetry": "B2", "allowed_in": "Raman and infrared", "gruneisen_parameter": null, "slope_cm-1_per_GPa": null, "kinetic_energy_and_motion": "O 85%; stretches Cu–O"}, {"frequency_cm-1": 358, "symmetry": "A1", "allowed_in": "Raman and infrared", "gruneisen_parameter": null, "slope_cm-1_per_GPa": null, "kinetic_energy_and_motion": "O 81%; stretches Cu–O"}, {"frequency_cm-1": 438, "symmetry": "A1", "allowed_in": "Raman and infrared", "gruneisen_parameter": null, "slope_cm-1_per_GPa": null, "kinetic_energy_and_motion": "O 95%"}, {"frequency_cm-1": 555, "symmetry": "B2", "allowed_in": "Raman and infrared", "gruneisen_parameter": null, "slope_cm-1_per_GPa": null, "kinetic_energy_and_motion": "O 87%; stretches Sn–O"}, {"frequency_cm-1": 567, "symmetry": "A1", "allowed_in": "Raman and infrared", "gruneisen_parameter": null, "slope_cm-1_per_GPa": null, "kinetic_energy_and_motion": "O 94%; stretches Sn–O"}, {"frequency_cm-1": 609, "symmetry": "B1", "allowed_in": "Raman and infrared", "gruneisen_parameter": null, "slope_cm-1_per_GPa": null, "kinetic_energy_and_motion": "O 90%; stretches Sn–O"}], "bulk_modulus_GPa": 53, "percent_change_of_axes_for_1_percent_of_volume": {"a": -0.22, "b": -0.12, "c": 1.33}}, "structure": {"cell": {"a": 3.398, "b": 11.093, "c": 4.128}, "sites": [["Cu", "4d", 0, 0.2908, 0], ["Sn", "2a", 0, 0, 0.0141], ["O", "2b", 0, 0.5, 0.2587], ["O", "4d", 0, 0.1489, 0.2837]], "relaxed_in": "r²SCAN", "starting_structure": "a guess, made by putting other elements into a known structure and scaling its cell"}, "ground_state": {"method": "r²SCAN", "program": "dft", "energy_above_hull_meV_per_atom": 345, "magnetic_order": "none"}, "notes_on_the_results": {"notes": ["If it's really a metal, free electrons largely hide the infrared lines.", "An imaginary frequency means that in r²SCAN the crystal would distort along that vibration. Moving the atoms along the vibration at 60i cm⁻¹ would lower the space group to C2.", "No shift counts as a value, since the structure is unstable as calculated.", "Its harmonic spectrum, by frozen waves, has a mode of 63i cm⁻¹ at the zone-boundary point q = (0, 0, 1) ≡ (0, 1, 0), so the crystal may distort at 0 K, and all of this is for the undistorted structure.", "The remaining notes are on the crystal's structure and ground state.", "The crystal's relaxation moved far from the starting structure.", "Another structure of this formula, one built by analogy in space group P6_322, lies 225 meV per atom below the crystal."]}, "run_times": {"this_property": ["r²SCAN relaxation in a fixed cell, 8 runs (6 atoms, 1,125 k-points): from 7 s to 21 s (both of those: 2 steps) on 16 vCPUs, summing to 1.7 min.", "r²SCAN DFPT Γ-point phonons with their ground state, 3 runs (6 atoms, 1,125 k-points): 6.5 to 17 min each on 16 vCPUs, summing to 32 min.", "Together these used 9.0 vCPU-hours."]}}